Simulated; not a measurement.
{"formula": "Ba2PuSbO6", "space_group": "C2/m", "property": "electric field gradients and quadrupole couplings", "method": {"name": "r²SCAN+U (U = 1 eV on Pu)", "program": "dft", "known_error": "In our tests on 74 crystals, none a known magnet or with a U, 83 quadrupole couplings lay typically 10% from the measured ones, but small ones can be far off, and in four salts with nearly degenerate d orbitals Fe's Mössbauer splittings were mostly 1.6 to 3 times too large."}, "notes": ["The gradients are for atoms at rest. Vzz is the tensor's principal value of largest size. A coupling is the size of eQVzz/h, for the isotope's tabulated quadrupole moment Q (Stone, IAEA, INDC(NDS)-0833, 2021). A site's number counts its element's sites in the structure's order.", "Spin–orbit coupling is left out, which can move the gradients at and beside Pu and Sb. In our tests it moved some heavy elements' by next to nothing, and Bi's in Bi₂Se₃ by over half.", "The gradients are those of the magnetic state, whose order, uneven filling of the orbitals or slight distortion can give a site a gradient or an asymmetry that the structure's symmetry forbids. Where it makes a site's atoms differ, the largest is given. An NQR line leaves out the hyperfine field of that order, which would split it.", "The remaining notes are on the crystal's structure and ground state.", "With spin–orbit coupling a gap in r²SCAN+U is usually too narrow, so it needn't be nearer the real one than the gap without.", "r²SCAN+U can choose the wrong magnetic order, or give one to a crystal that really has none."], "caution": "The crystal's structure or ground state is in some doubt; see the notes after the results.", "values": {"sites": {"Ba": {"Vzz_1e21_V_per_m2": -2.99, "asymmetry": 0.72, "isotope": "137Ba", "quadrupole_coupling_size_MHz": 17.0, "highest_NQR_line_MHz": 9.23}, "Pu": {"Vzz_1e21_V_per_m2": null}, "Sb": {"Vzz_1e21_V_per_m2": -1.39, "asymmetry": 0.25, "Vzz_axis": "towards a neighbouring O", "isotope": "121Sb", "quadrupole_coupling_size_MHz": 18.2, "highest_NQR_line_MHz": 5.4}, "O1": {"Vzz_1e21_V_per_m2": 6.72, "asymmetry": 0.13, "isotope": "17O", "quadrupole_coupling_size_MHz": 4.16, "highest_NQR_line_MHz": 1.24}, "O2": {"Vzz_1e21_V_per_m2": 6.77, "asymmetry": 0.03, "isotope": "17O", "quadrupole_coupling_size_MHz": 4.19, "highest_NQR_line_MHz": 1.26}}}, "structure": {"cell": {"a": 10.491, "b": 6.046, "c": 6.086, "beta": 125.15}, "sites": [["Ba", "4i", 0.2489, 0, 0.745], ["Pu", "2a", 0, 0, 0], ["Sb", "2d", 0, 0.5, 0.5], ["O", "4i", 0.27, 0, 0.2215], ["O", "8j", 0.027, 0.2669, 0.2969]], "relaxed_in": "r²SCAN+U (U = 1 eV on Pu)", "starting_structure": "a calculated one from the Open Quantum Materials Database"}, "ground_state": {"method": "r²SCAN+U", "program": "dft", "energy_above_hull_meV_per_atom": 0, "magnetic_order": "antiferromagnetic"}, "notes_on_the_results": {"notes": ["In 10²¹ V/m², Vzz comes out as −4.73 (asymmetry 0.06) at Pu. That isn't given as a value, since the f shell may be partly filled, and this calculation can't be relied on for which of its orbitals are filled.", "By Löwdin's projections, Sb's p orbital along the axis of Vzz holds 0.60 electrons, and the two across it 0.60 each on average. These counts move charge from anions to cations, so they compare only between sites with like neighbours, and to about 0.03 electron. In our tests an imbalance of under 0.2 electron followed the gradient poorly.", "The remaining notes are on the crystal's structure and ground state.", "The ground state's moments on plutonium are the spins alone, without the orbital moments that spin–orbit coupling brings. The real moments on plutonium, and their order, may be quite different, or they may vanish.", "The electrons with a U may settle in several states, and this is the lowest that a search found in this cell."]}, "run_times": {"this_property": ["r²SCAN+U single point with electric field gradients (20 atoms, 108 k-points, spin-polarised): 57 s on 16 vCPUs (Intel Xeon).", "r²SCAN+U single point (20 atoms, 108 k-points, spin-polarised): 98 s on 16 vCPUs (Intel Xeon).", "Together these used 41 vCPU-minutes."]}}